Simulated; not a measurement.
{"title": "Diffusion of Sc through ZrB₂, by Zr vacancies", "series": ["Guests in ZrB₂, on the Zr site", "Sc in conducting borides, oxides and phosphides, on a metal's site"], "method": "Plane-wave PAW DFT in our DFT code, in a neutral periodic cell of the ideal crystal, of fixed size, at 0 K, with no zero-point energy or spin–orbit coupling. The learned potential PET-OMat-S 1.0 proposed starting structures, and gives none of the values. r²SCAN relaxed them with quicker settings: a 2×2×2 k-mesh, a smearing of 0.2 eV, coarser grids, larger cores for a host's late metals, and plane waves that fade out around 390 eV. r²SCAN's energies are single points at those structures, on a 5×5×5 mesh (interpolated from a coarser one) with that cutoff at 390 eV and a search for lower electronic and magnetic states, and are extrapolated from a smearing of 0.1 eV to none. PBEsol, RPBE and optB86b-vdW gave single points on the coarse mesh, with spin only where r²SCAN has moments and with those structures stretched to each one's own lattice, and take r²SCAN's correction for the mesh.", "search": "The potential found 10 forms and tried 43 paths between them. r²SCAN then made 11 relaxations, screened the saddles that could matter by single points, and made 4 climbing-image elastic bands, from bent starts. No saddle's vibrations were calculated. The search allows one vacancy, within 5.8 Å of the guest, and at most one host atom on a wrong site, so it leaves out clusters of vacancies. This is diffusion through the perfect lattice, while in a real film grain boundaries are often much faster.", "definitions": "The migration barrier is the highest saddle of the lowest path found on which the guest can travel without end, over the defect's lowest form. The pair has to travel as a whole, so the vacancy must also get round the guest, or leave it and come back. A binding energy is positive where the two attract. The activation energies are the highest saddle over the lone guest on its site, with and without the cost of making the vacancy, and hold at low temperature while few guests are paired. But where a vacancy costs less than the binding energy, most guests on these sites are paired in equilibrium, so the one with equilibrium vacancies counts from the pair, and equals the migration barrier. Clusters aren't allowed for. A guest that prefers another sort of site has to pay that difference too. A removed host atom goes to a reservoir at either of two limits. Each is where the host meets that pure element (hexagonal close-packed Zr; α-rhombohedral B) or, if that comes first, where the other element's vacancies cost nothing. Each method has its own limits, which are named as in r²SCAN. These are outer bounds, which ignore antisites, the host's other compounds and any that the guest would form. A relaxation volume is by how much the defect would swell the crystal at a fixed shape (which the bulk modulus also assumes), and directions are on the conventional cell's three axes.", "known_errors": "Against measurements, the main method's activation energies with equilibrium vacancies, taken at a pure element's chemical potential or midway between the two and not at these records' narrower limits, were 51% off on average (2.25 eV, and at worst 101% too high, for Mo in MoSi₂) for 10 cases in TiC, ZrC, NbC, NiAl, MoSi₂, TiSi₂, CoSi₂ and TiN, and 9 were too high. That misses our mark for the values. The other functionals erred alike. The cell's size and the search's limits explain a part. The rest, which wasn't tested, is probably that real samples are off stoichiometry, and diffuse by clusters of defects or along boundaries. So diffusion in a real film may be many decades faster. The barrier wasn't checked apart from the other terms. In tests, a final mesh 1.6 times as dense moved 9 barriers by 0.01 eV on average (0.4% of their size, and 0.03 eV at most), and 21 vacancies' formation energies by 0.03 eV on average (1.4% of their size, and 0.13 eV at most). Cells of twice the size moved 14 barriers by 0.09 eV on average (3.0% of their size, and 0.39 eV at most), and 12 vacancies' formation energies by 0.07 eV on average (2.3% of their size, and 0.29 eV at most). VASP in our DFT code's place moved 7 barriers by 0.01 eV on average (0.3% of their size, and 0.02 eV at most), and 4 vacancies' formation energies by 0.01 eV on average (0.3% of their size, and 0.02 eV at most). The search can miss a lower path or form. Of 53 routes that a test searched again, twice as hard and with other potentials, 4 ended with a saddle or a resting form over 0.1 eV lower, and 2 with one that much higher, by up to 23% of the barrier. Binding energies are less sure in proportion. The denser mesh moved 7 of them by 0.03 eV on average (9% of their size, and 0.06 eV at most), and the larger cells moved 10 by 0.04 eV (10%, and 0.14 eV at most).", "host": {"name": "ZrB₂", "structure": "AlB₂ type", "space_group": "P6/mmm (191)", "r²SCAN lattice constants, Å": [3.168, 3.168, 3.551], "r²SCAN bulk modulus, GPa": 243, "supercell": "192 sites, at least 12.67 Å from their images", "formation energy, eV per atom": {"r²SCAN": -1.07, "PBEsol": -1.08, "RPBE": -1.0, "optB86b-vdW": -1.05}, "r²SCAN mean Bader charges, e": {"Zr": 1.65, "B": -0.83}, "r²SCAN chemical potentials, in eV from the pure elements'": {"Zr-rich": {"Zr": 0.0, "B": -1.6}, "B-rich": {"Zr": -3.2, "B": 0.0}}}, "values": {"migration barrier, eV": {"r²SCAN": 5.89, "PBEsol": 6.01, "RPBE": 5.73, "optB86b-vdW": 5.84}, "vacancy's formation energy, eV": {"against pure Zr": {"r²SCAN": 5.22, "PBEsol": 5.71, "RPBE": 5.01, "optB86b-vdW": 5.39}, "Zr-rich": {"r²SCAN": 5.22, "PBEsol": 5.71, "RPBE": 5.01, "optB86b-vdW": 5.39}, "B-rich": {"r²SCAN": 2.02, "PBEsol": 2.47, "RPBE": 2.02, "optB86b-vdW": 2.24}}, "activation energy with equilibrium vacancies, eV": {"Zr-rich": {"r²SCAN": 11.3, "PBEsol": 11.91, "RPBE": 10.91, "optB86b-vdW": 11.41}, "B-rich": {"r²SCAN": 8.1, "PBEsol": 8.67, "RPBE": 7.92, "optB86b-vdW": 8.25}}, "binding energy of the lowest pair, eV": {"r²SCAN": -0.19, "PBEsol": -0.19, "RPBE": -0.17, "optB86b-vdW": -0.18}, "activation energy at a fixed concentration of vacancies, eV": {"r²SCAN": 6.08, "PBEsol": 6.2, "RPBE": 5.9, "optB86b-vdW": 6.02}, "r²SCAN binding energy of a pair 5.49 Å apart, eV": -0.19, "the path's highest hop that moves the guest": {"in which": "the guest moves 3.08 Å", "its top over the lowest pair, eV": {"r²SCAN": 4.83, "PBEsol": 4.9, "RPBE": 4.64, "optB86b-vdW": 4.78}}, "directions": "That barrier is for travel within the (0 0 1) plane or any equivalent. A vacancy that goes further than 5.8 Å from the guest wasn't tried, and might open more directions at that barrier.", "migration barrier in all three dimensions (an upper bound), eV": {"r²SCAN": 8.37, "PBEsol": 8.53, "RPBE": 8.01, "optB86b-vdW": 8.35}, "agreement": "r²SCAN, PBEsol, RPBE and optB86b-vdW put the migration barrier from 5.73 to 6.01 eV, a spread of 5% of r²SCAN's value."}, "rates": {"about": "Each is log₁₀ of a rate in s⁻¹, as ν exp(−E/kT) with that functional's energy. ν is 5.7 THz, the frequency in a sine-shaped well of the limiting hop's r²SCAN height, length and mass. That leaves out the entropy and the number of equivalent hops, which can add two or more decades, and an error of 0.1 eV is 0.75 decades at 400 °C.", "one pair's passages over the highest saddle": {"100 °C": {"r²SCAN": -66.8, "PBEsol": -68.4, "RPBE": -64.7, "optB86b-vdW": -66.2}, "400 °C": {"r²SCAN": -31.3, "PBEsol": -32.3, "RPBE": -30.2, "optB86b-vdW": -31.0}, "800 °C": {"r²SCAN": -14.9, "PBEsol": -15.5, "RPBE": -14.2, "optB86b-vdW": -14.7}}}, "the lowest form, in r²SCAN": {"form": "The guest is on a site of Zr, 0.01 Å from its centre. Empty site: Zr (5.5 Å from the guest).", "guest's nearest atoms' distances, Å": {"B": [2.53, 2.53, 2.53, 2.53, 2.54, 2.54, 2.54, 2.54, 2.54, 2.54, 2.54, 2.55], "Zr": [3.16, 3.16, 3.18, 3.18, 3.18, 3.18]}, "guest's Bader charge, e": 1.57, "guest's Bader volume, Å³": 9.3, "guest's moment, μB": 0.0, "relaxation volume, Å³": -4.4, "atoms around the guest (x y z from it, Å)": "B -1.57 -0.91 1.76; B 1.57 -0.91 1.76; B -1.57 -0.91 -1.76; B 1.57 -0.91 -1.76; B 1.58 0.92 1.76; B 1.58 0.92 -1.76; B -1.58 0.92 1.76; B -1.58 0.92 -1.76; B 0.00 1.83 1.76; B 0.00 1.83 -1.76; B 0.00 -1.83 1.77; B 0.00 -1.83 -1.77; Zr 3.16 0.01 0.00; Zr -3.16 0.01 0.00; Zr 1.56 -2.76 0.00; Zr -1.56 -2.76 0.00; Zr -1.59 2.75 0.00; Zr 1.59 2.75 0.00"}, "the highest saddle, in r²SCAN": {"on a hop in which": "an atom of Zr moves 3.08 Å", "that atom's nearest atoms' distances, Å": {"B": [2.22, 2.22, 2.3, 2.3, 2.84, 2.84, 2.84, 2.85], "Sc": [2.7]}, "guest's nearest atoms' distances, Å": {"B": [2.46, 2.47, 2.49, 2.49, 2.49, 2.49, 2.58, 2.58, 2.59, 2.59, 2.83, 2.83], "Zr": [2.7, 3.05, 3.05, 3.12, 3.12]}, "guest's Bader charge, e": 1.47, "guest's Bader volume, Å³": 9.4, "guest's moment, μB": 0.0, "relaxation volume, Å³": 1.1, "atoms around the guest (x y z from it, Å)": "B 1.47 0.85 -1.79; B 1.47 0.85 1.79; B 1.45 -0.97 -1.78; B 1.45 -0.97 1.78; B -0.12 1.74 -1.78; B -0.12 1.74 1.78; B -0.17 -1.88 -1.76; B -0.17 -1.88 1.76; B -1.72 0.79 -1.76; B -1.72 0.79 1.77; Zr -2.34 -1.35 0.00; B -1.67 -0.96 -2.08; B -1.67 -0.96 2.08; Zr 3.05 -0.07 0.00; Zr 1.47 2.68 0.00; Zr 1.39 -2.79 0.00; Zr -1.72 2.60 0.00"}, "path": {"about": "Energies here are r²SCAN's with the quicker settings, over form A, which is the lowest with the final ones. These hops can be repeated without end, and each round advances the guest by 1.58 Å along [1 1 0] on average.", "forms": {"A": {"energy, eV": 0.0, "form": "The guest is on a site of Zr, 0.01 Å from its centre. Empty site: Zr (5.5 Å from the guest)."}, "B": {"energy, eV": 0.13, "form": "The guest is on a site of Zr, 0.04 Å from its centre. Empty site: Zr (3.1 Å from the guest)."}}, "hops": [{"from": "B", "to": "B", "in which": "an atom of Zr moves 3.08 Å", "top, eV": 5.9}, {"from": "B", "to": "B", "in which": "the guest moves 3.08 Å", "top, eV": 4.83}]}, "run_times": ["r²SCAN relaxation of the perfect supercell, in our DFT code (192 atoms): 78 s on 16 vCPUs (AMD EPYC).", "r²SCAN single points at the full cutoff, on the fine mesh with a search for lower electronic states, and on the coarse mesh, in our DFT code, 2 runs (191 to 192 atoms): 706 to 953 s each on 16 vCPUs (AMD EPYC, Intel Xeon).", "single points in PBEsol, RPBE, optB86b-vdW, in our DFT code, 2 runs (191 to 192 atoms): 275 to 293 s each on 8 vCPUs (AMD EPYC, Intel Xeon).", "relaxations of a reference crystal or molecule in each functional, in our DFT code, 8 runs (2 to 36 atoms): 6 to 49 s each on 8 vCPUs (AMD EPYC).", "a search for forms and paths with the learned potential PET-OMat-S 1.0, which only proposes structures (191 atoms): 1,803 s on 8 vCPUs (AMD EPYC).", "a stretch of the search for the lowest path, which is many r²SCAN relaxations and elastic bands, in our DFT code (191 atoms): 114 s on one H100.", "r²SCAN single points at the full cutoff, on the fine mesh with a search for lower electronic states, and on the coarse mesh, in our DFT code, 6 runs (191 to 192 atoms): 29 to 35 s each on one H100.", "single points in PBEsol, RPBE, optB86b-vdW, in our DFT code, 2 runs (191 to 192 atoms): 11 to 35 s each on one H100.", "a search for single sites' forms with the learned potential PET-OMat-S 1.0, which only proposes structures, 2 runs (191 to 192 atoms): 78 to 496 s each on 4 vCPUs (Intel Xeon).", "r²SCAN relaxations of one site, in our DFT code, 2 runs (191 to 192 atoms): 77 to 114 s each on 8 vCPUs (AMD EPYC, AMD EPYC 9755)."]}